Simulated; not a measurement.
{"formula": "BaSrSn", "space_group": "Pnma", "property": "lattice thermal conductivity", "of": {"temperature_K": 600}, "method": {"name": "the phonons' Boltzmann equation with three-phonon, four-phonon and isotope scattering, and wave-like tunnelling between branches, on forces from r²SCAN", "program": "The DFT code, phono3py 4.13 and FourPhonon 1.3, with our own scripts for the force constants", "known_error": "In our test of r²SCAN near 300 K on 7 crystals with such strongly damped phonons, it was typically a factor of 1.4 from the measured value, and mostly too low."}, "notes": ["Ba and Sr are ordered here on sites with like surroundings, over which a real sample may mix them at random. The conductivity is the ordered model's. Scattering by disorder is left out, so the disordered alloy's may be several times lower, above all where it mixes unlike masses.", "The conductivity is a mean over directions, for the perfect lattice as it is at 0 K, whether or not that survives to this temperature.", "The force constants were fitted to the forces in 118 randomly displaced supercells, with Born charges found by perturbation theory with r²SCAN.", "The strongest bonds set the cubic forces' share, which says little of a loosely held atom.", "The carriers' medians are weighted by the heat that each mode carries, and that of the free path needn't be the product of the other two. These medians follow whichever modes still carry the heat, so more scattering can raise them.", "Branches are counted from the lowest at each wavevector.", "The phonons' mesh has 637 wavevectors, and a listed mode's share of the heat is that of all its equivalent wavevectors together. The modes nearest Γ also stand for the longer waves that the mesh misses, so their shares, and those of the lowest frequencies, depend on the mesh. The four-phonon rates are sampled at random, so the lifetime and share of a mode that is scattered mostly that way can be far off.", "Tunnelling between branches is in the conductivity, and is left out of the shares of the heat and of the medians.", "Wavevectors q are in the reciprocal axes of the conventional cell.", "The values leave out spin–orbit coupling."], "caution": "Some of these results are doubtful; see the notes after them.", "structure": {"cell": {"a": 8.955, "b": 5.484, "c": 10.153}, "sites": [["Ba", "4c", 0.0228, 0.25, 0.1797], ["Sr", "4c", 0.1474, 0.25, 0.5754], ["Sn", "4c", 0.2643, 0.25, 0.8944]], "relaxed_in": "r²SCAN", "starting_structure": "a calculated one from the Alexandria database"}, "values": {"conductivity_W_per_m_K": 0.56, "conductivity_by_axis_W_per_m_K": {"a": 0.5, "b": 0.57, "c": 0.6}, "isotopically_pure_conductivity_W_per_m_K": 0.56, "conductivity_in_100_nm_grains_W_per_m_K": 0.5, "conductivity_by_axis_within_one_100_nm_grain_W_per_m_K": {"a": 0.45, "b": 0.51, "c": 0.53}, "frequency_below_which_heat_is_carried_in_100_nm_grains_cm-1": {"50%": 34, "90%": 82}, "percent_of_heat_by_the_lowest_three_branches_in_100_nm_grains": 58, "lattice_thermal_diffusivity_mm2_per_s": 0.56, "isochoric_heat_capacity_MJ_per_m3_K": 0.99, "heat_carriers": {"median_free_path_nm": 7.9, "median_speed_km_per_s": 1.5, "median_lifetime_ps": 4.7, "percent_of_heat_capacity_that_carries_half_the_heat": 1.5}, "frequency_below_which_heat_is_carried_cm-1": {"50%": 31, "90%": 79}, "percent_of_heat_by_frequency_cm-1": {"0 to 20": 26, "20 to 30": 23, "30 to 40": 15, "40 to 50": 8, "50 to 60": 6, "60 to 70": 6, "70 to 80": 7, "80 to 90": 4, "90 to 100": 2, "over 100": 4}, "percent_of_heat_by_branch": {"1": 21, "2": 18, "3": 25, "4": 4, "5": 3, "6": 2, "7 to 36": 28}, "modes_that_carry_the_most_heat": [{"branch": 3, "at": "q = (0, 0, 1/7)", "equivalent_wavevectors": 2, "frequency_cm-1": 15, "speed_km_per_s": 3.0, "lifetime_ps": 30, "percent_of_heat": 3.0}, {"branch": 3, "at": "q = (0, 1/13, 0)", "equivalent_wavevectors": 2, "frequency_cm-1": 15, "speed_km_per_s": 3.1, "lifetime_ps": 26, "percent_of_heat": 2.6}, {"branch": 3, "at": "q = (1/7, 1/13, 1/7)", "equivalent_wavevectors": 8, "frequency_cm-1": 27, "speed_km_per_s": 3.0, "lifetime_ps": 7.2, "percent_of_heat": 2.2}, {"branch": 3, "at": "q = (0, 1/13, 1/7)", "equivalent_wavevectors": 4, "frequency_cm-1": 22, "speed_km_per_s": 3.1, "lifetime_ps": 12, "percent_of_heat": 2.2}, {"branch": 3, "at": "q = (1/7, 0, 1/7)", "equivalent_wavevectors": 4, "frequency_cm-1": 22, "speed_km_per_s": 2.9, "lifetime_ps": 13, "percent_of_heat": 2.1}, {"branch": 3, "at": "q = (1/7, 0, 0)", "equivalent_wavevectors": 2, "frequency_cm-1": 15, "speed_km_per_s": 2.8, "lifetime_ps": 19, "percent_of_heat": 1.9}, {"branch": 3, "at": "q = (1/7, 1/13, 0)", "equivalent_wavevectors": 4, "frequency_cm-1": 23, "speed_km_per_s": 3.2, "lifetime_ps": 8.3, "percent_of_heat": 1.6}, {"branch": 1, "at": "q = (1/7, 1/13, 1/7)", "equivalent_wavevectors": 8, "frequency_cm-1": 15, "speed_km_per_s": 1.7, "lifetime_ps": 14, "percent_of_heat": 1.4}], "heat_capacity_weighted_anharmonic_linewidth_percent_of_frequency": 4.2, "cubic_forces_at_classical_thermal_displacements_percent_of_harmonic": 28, "four_phonon_percent_of_heat_carrying_phonons_scattering": 17, "tunnelling_percent_of_conductivity": 23}, "ground_state": {"method": "r²SCAN", "program": "dft", "energy_above_hull_meV_per_atom": 0, "magnetic_order": "none"}, "notes_on_the_results": {"notes": ["The conductivity would be 19% higher without four-phonon scattering, and unchanged in the relaxation-time approximation.", "Our own correction for the longest sound waves, which phono3py's mesh samples poorly, gives 9% of the conductivity.", "The grains' walls are taken to scatter every phonon. The conductivity in grains includes 0.13 W/(m K) of tunnelling, which was calculated again with the walls' scattering added to the modes' widths. The values by axis within one grain include tunnelling.", "Tunnelling isn't calculated again for the mean values without four-phonon scattering and with one isotope of each element, but is held at 0.13 W/(m K).", "By the fitted force constants, the lowest optical mode at Γ is 47 cm⁻¹, moving the atoms mostly along b, with 68% of its kinetic energy on Ba and 24% on Sn; and the lowest mode of the waves that double the cell, at q = (1/2, 0, 0), is 29 cm⁻¹, moving the atoms mostly along c, with 42% of its kinetic energy on Ba, 35% on Sn and 24% on Sr. Under 40 cm⁻¹ the fit can be off by tens of cm⁻¹, and can hide a weak instability. A mode can be low because its atoms are heavy, so these shares needn't show which atom is held most loosely.", "At 600 K its phonons are strongly damped. Heat then also shifts their frequencies, which is left out, and can change the value by a third or more.", "A separate calculation of its harmonic spectrum, by frozen waves, found no imaginary mode at its own wavevectors.", "The remaining notes are on the crystal's structure and ground state.", "In r²SCAN, a gap as narrow as this crystal's is often half the real one, or less."]}, "run_times": {"this_property": ["Drawing of randomly displaced supercells: 1 s on 4 vCPUs (AMD EPYC).", "r²SCAN single point, 122 runs: from 16 s (36 atoms, 18 k-points) to 2.0 min (60 atoms, 32 k-points) on 16 vCPUs, summing to 93 min.", "r²SCAN DFPT permittivity and Born charges with their ground state (12 atoms, 90 k-points, further k-points of its own for the field's response): 1.7 min on 16 vCPUs (AMD EPYC).", "phono3py and FourPhonon, phonon Boltzmann transport with three-phonon scattering and randomly sampled four-phonon processes, after a fit of force constants to given forces (12 atoms, 637 three-phonon q-points): 3.3 min on 16 vCPUs (AMD EPYC).", "Together these used 26 vCPU-hours."]}}